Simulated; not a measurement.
{"formula": "Cs2W3O9(TeO3)", "space_group": "P6_3", "property": "relaxed structure and ground state", "method": {"name": "revPBE", "program": "dft", "in_general": "The crystal is relaxed with density functional theory in a plane-wave PAW code, using revPBE, a GGA functional, with spin. DFT starts from a learned potential's guess (PET-MAD or PET-OMat) where that lies near the starting structure, and from the starting structure too where the guess goes far. A few collinear magnetic orders are tried wherever a moment survives, and the relaxation keeps the starting symmetry unless such an order lowers it. All this is at 0 K, for perfectly ordered crystals, without zero-point energy, spin–orbit coupling, a Hubbard U or long-range dispersion forces."}, "values": {"volume_Å3_per_atom": 18.05, "density_g_per_cm3": 5.81, "formation_energy_eV_per_atom": -1.898, "band_gap_eV": 2.95, "least_direct_gap_eV": 2.96, "magnetic_order": "none"}, "structure": {"cell": {"a": 7.452, "c": 13.513}, "sites": [["Cs", "2b", "1/3", "2/3", 0], ["Cs", "2b", "1/3", "2/3", 0.3723], ["W", "6c", 0.1456, 0.3375, 0.6756], ["Te", "2a", 0, 0, 0.454], ["O", "6c", 0.0905, 0.5476, 0.6427], ["O", "6c", 0.1212, 0.2459, 0.18], ["O", "6c", 0.1299, 0.8647, 0.5172], ["O", "6c", 0.1883, 0.3808, 0.8032]], "relaxed_in": "revPBE", "starting_structure": "a measured one from the Crystallography Open Database", "before_relaxation": {"space_group": "P6_3", "cell": {"a": 7.328, "c": 12.408}, "sites": [["Cs", "2b", "1/3", "2/3", 0], ["Cs", "2b", "1/3", "2/3", 0.3569], ["W", "6c", 0.1459, 0.3387, 0.6635], ["Te", "2a", 0, 0, 0.4269], ["O", "6c", 0.0883, 0.5483, 0.6253], ["O", "6c", 0.1226, 0.2493, 0.1731], ["O", "6c", 0.1284, 0.8664, 0.4988], ["O", "6c", 0.1942, 0.39, 0.8012]]}}, "measured": ["Measured at an unlisted temperature: a = 7.328 Å and c = 12.408 Å (Zhao et al., Crystal Growth & Design, 2015; COD 4513481). The relaxed volume is 12.6% larger. In the measured cell, the relaxed fractional coordinates put every atom within 0.19 Å of its measured place."], "notes_on_the_results": {"notes": ["Relaxed Cs₂W₃O₉(TeO₃): space group P6_3, 36 atoms in the primitive cell, 18.05 Å³ per atom, 5.81 g/cm³", "Neighbours: Cs1 has 15 O at 3.24 to 3.78 Å. Cs2 has 15 O (3 at 3.25 and 12 at 3.76 to 3.98 Å) [3 more O at 4.14 Å]. W has 6 O at 1.75 to 2.20 Å [WO₆ octahedron, uneven bonds, angles 80 to 100°]. Te has 3 O at 1.91 Å [TeO₃ trigonal pyramid]. O1 has 2 W at 1.86 and 2.07 Å (140° apart) and 1 Cs at 3.35 Å. O2 has 2 W at 1.85 and 2.06 Å (151° apart) and 2 Cs at 3.65 and 3.76 Å. O3 has 1 Te at 1.91 Å, 1 W at 2.20 Å (Te–O–W 129°) and 3 Cs (1 at 3.25, 1 at 3.74 and 1 at 3.78 Å). O4 has 1 W at 1.75 Å and 3 Cs (1 at 3.24, 1 at 3.84 and 1 at 3.87 Å). The shortest W–W distance is 3.69 Å and Cs–Te 4.35 Å.", "Formation energy: −1.898 eV per atom, from bcc Cs (space group Im-3m), bcc W (space group Im-3m), trigonal Te (space group P3_121) and O₂ molecules.", "Magnetism: no moments survive from a start with parallel spins.", "Band gap (revPBE): 2.95 eV, indirect, from K to Γ. The least direct gap is 2.96 eV, at Γ."]}, "run_times": {"this_calculation": ["The learned potential PET-MAD, first guess at the structure, which DFT may not use (36 atoms): 14 s on 4 vCPUs (Intel Xeon).", "revPBE single point, 2 runs (36 atoms): 51 s (18 k-points, spin-polarised) and 54 s (75 k-points) on 4 vCPUs.", "revPBE relaxation, 2 runs (36 atoms, 18 k-points): 11 s (2 steps) and 17 s (9 steps) on 16 vCPUs.", "revPBE single point with band energies, 2 runs (36 atoms, 18 k-points): 18 s (bands at 16 k-points) and 57 s (bands at 31 k-points) on 16 vCPUs.", "Together these used 35 vCPU-minutes."]}}